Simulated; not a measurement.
{"subject": "Diffusion of one Si adatom on bare TaC(100)", "series": ["Adatoms on bare TaC(100), in which the adatom changes", "Si adatoms on bare faces of compounds and semiconductors, in which the substrate changes"], "substrate": "The cell has Ta₃₆C₃₆ and one adatom, in 9.45 × 9.45 Å at 90°, and is 22.2 Å high. The slab was cut from the bulk crystal, with 4 atomic layers. The lowest 2 are held at the bulk's places. Its lattice constants are r²SCAN+rVV10's. The clean slab was relaxed in each semilocal method, also from one random shake, which found nothing lower by over 0.02 eV.", "method": {"r²SCAN+rVV10": "Plane-wave PAW in the DFT code, with a cutoff of 450 eV (the middle of a smooth one), 4 × 4 k-points shifted off Γ, Gaussian smearing of 0.15 eV extrapolated to zero, and a dipole correction. Sites and saddles were run without spin, unless a test of each found a lower magnetic state. Each site and saddle is converged to 0.03 eV/Å on DFT's own forces, and each saddle's DFT curvature along its path is negative or nearly zero, unless a doubt says otherwise. Forces had an SCF tolerance of 1e-6 eV an atom, which is looser than the default. Each energy had the default, and the program's search for lower electronic states.", "rev-vdW-DF2": "Converged in the same way in the same cell, with a cutoff of 420 eV. Its points began at r²SCAN+rVV10's, and it had no search of its own for other sites or paths.", "RPBE": "Converged in the same way in the same cell, with a cutoff of 420 eV. Its points began at r²SCAN+rVV10's, and it had no search of its own for other sites or paths.", "search": "The learned potential PET-MAD-S v1.6.0, corrected to this case's 11 r²SCAN+rVV10 points, proposed the structures. From 6 unlike places it found 1 site and traced 1 path between sites. Exchange with the surface's atoms isn't covered. Every energy here is DFT's, but which sites a saddle joins, and the stability of each point in other directions, rest on that corrected potential.", "left_out": "The energies have no zero-point or thermal part, and no spin–orbit coupling. The cell is neutral, and the surface has no defects but those named."}, "known_errors": ["Against 87 measured barriers on flat faces, mostly of metals, r²SCAN+rVV10's median error is 26% (0.08 eV), more often too high than too low, which misses our mark of 20%. Between cases that share an adatom or a substrate and differ by over 0.1 eV, it has the right order in 169 of 186 pairs, with a mean error of 47% of the mean difference. The measurements have errors too, and those of different laboratories sometimes differ severalfold. Only 9 of them aren't on metals (Ge(001), Si(001), TiO2(110), graphene), and there the median error is 31% (0.09 eV), or 26% in PBEsol.", "Against 26 measured adsorption energies of metal atoms, nearly all on metals, r²SCAN+rVV10's median error is 26% (0.53 eV; always guessing the measured median gives 15%), and it binds too strongly in 21. That misses our mark of 10%.", "A harder search from other starts, begun on another potential, was made for 19 random cases of this sort (4 slower ones, on the less symmetric faces above all, had not ended, and may do worse). It changed 1 of 18 barriers by over 0.03 eV (+0.12 eV), and 3 more had a value in only one of the searches. Rearranged structures are only met by chance, and it met one over 0.1 eV below the usual search's lowest in 4 of those cases. In one its lowest site was 0.1 eV (3%) lower.", "Thicker or wider slabs of this sort weren't tried with an adatom."], "meanings": "An adsorption energy is from the clean slab and the free atom, and is negative where the atom binds. A barrier for hopping is the highest saddle on the lowest route that was found from the adatom's lowest site to a copy of it, less that site's energy. A structure counts as rearranged, and not as a site, if an atom of the slab has left its place, or if the adatom lies over 2 Å below where it would touch the slab from above (by covalent radii).", "energies_eV": {"barrier for hopping, in the easiest direction": {"r²SCAN+rVV10": 0.656, "rev-vdW-DF2": 0.616, "RPBE": 0.576}, "adsorption energy": {"r²SCAN+rVV10": -4.729, "rev-vdW-DF2": -4.566, "RPBE": -4.048}}, "agreement_between_methods": ["The barrier for hopping spans 0.080 eV among these 3 methods, or 13% of their mean size.", "The adsorption energy spans 0.681 eV among these 3 methods, or 15% of their mean size.", "They agree on the sign of each energy that more than one of them gives."], "rates_per_second": {"about": "At 25, 100, 250 and 400 °C, for crossing one copy of that saddle from the site that its barrier counts from, by transition-state theory with no tunnelling or recrossing. Every method takes r²SCAN+rVV10's prefactors, which treat the adatom alone, on a held slab, as a quantum harmonic oscillator. The prefactors haven't been checked against measurements, and an error of 0.1 eV in a barrier changes a rate 49-fold at 25 °C and 5.6-fold at 400 °C.", "hopping, in the easiest direction": {"prefactor": "2.4e12, 2.4e12, 2.4e12, 2.4e12 (from vibrations of 4.4, 4.4 and 12.5 THz at the site, and 9.5 and 10.3 THz across the saddle)", "r²SCAN+rVV10": "2.0e1, 3.3e3, 1.2e6, 3.0e7", "rev-vdW-DF2": "9.3e1, 1.2e4, 2.8e6, 5.9e7", "RPBE": "4.4e2, 4.0e4, 6.8e6, 1.2e8", "fastest_over_slowest": "23, 12, 5.9, 4"}}, "routes_in_r²SCAN+rVV10": {"barrier for hopping, in the easiest direction": "Routes of this height span the whole plane. On the corrected potential one of them has 1 move, of 3.1 Å, and advances by (3.1, 0.0) Å."}, "sites_and_saddles_in_r²SCAN+rVV10": {"lowest site": {"nearest_neighbours_A": "1 C at 1.86, 4 Ta at 2.90", "height_over_the_clean_slab's_outermost_atom_A": 1.7, "most_displaced_atom_of_the_slab": "C, by 0.16 Å", "adatom's_Bader_charge_e": 0.28, "adatom's_Hirshfeld_moment_muB": 0.0, "change_in_the_work_function_eV": 0.56, "atoms_around_the_adatom_A": "Si 0.00 0.00 0.00; C 0.00 0.00 -1.86; Ta -1.60 1.60 -1.81; Ta 1.60 -1.60 -1.81; Ta 1.60 1.60 -1.81; Ta -1.60 -1.60 -1.81; C -3.17 0.00 -1.72; C 0.00 3.17 -1.72; C 0.00 -3.17 -1.72; C 3.17 0.00 -1.72; Ta 0.00 0.00 -3.93"}, "saddle of the hop": {"energy_over_the_lowest_site_eV": 0.656, "nearest_neighbours_A": "1 C at 2.19, 1 C at 2.20, 2 Ta at 2.51", "height_over_the_clean_slab's_outermost_atom_A": 1.67, "most_displaced_atom_of_the_slab": "Ta, by 0.15 Å", "adatom's_Bader_charge_e": 0.32, "adatom's_Hirshfeld_moment_muB": 0.0, "change_in_the_work_function_eV": 0.38, "adatom's_rough_share_of_the_motion_along_the_path": 0.97, "atoms_around_the_adatom_A": "Si 0.00 0.00 0.00; C 1.53 0.00 -1.57; C -1.54 0.00 -1.57; Ta -0.01 1.72 -1.83; Ta -0.01 -1.72 -1.83; C 1.58 3.17 -1.68; C 1.58 -3.17 -1.68; C -1.59 3.17 -1.68; C -1.59 -3.17 -1.68; Ta 3.16 1.59 -1.83; Ta 3.16 -1.59 -1.83; Ta -3.17 1.59 -1.83; Ta -3.17 -1.59 -1.83; Ta 1.52 0.00 -3.90; Ta -1.53 0.00 -3.90"}}, "clean_surface": {"work_function_eV": {"r²SCAN+rVV10": 3.59, "rev-vdW-DF2": 3.88, "RPBE": 3.41}, "top_layer's_d_band_centre_from_the_Fermi_level_eV": {"r²SCAN+rVV10": {"Ta": 0.7}}}, "free_atom": {"moment_muB": {"r²SCAN+rVV10": 2.0, "rev-vdW-DF2": 2.0, "RPBE": 2.0}}, "run_times": ["r²SCAN+rVV10 relaxation of a clean slab (72 atoms): 499 s on 16 vCPUs (AMD EPYC).", "search for sites and paths on the learned potential PET-MAD-S v1.6.0 (73 atoms): 82 s on 8 vCPUs (AMD EPYC).", "r²SCAN+rVV10 single points that steer the search in the DFT code (73 atoms): 386 s on 16 vCPUs (Intel Xeon 6975P-C).", "search for sites and paths on the learned potential PET-MAD-S v1.6.0, corrected to the DFT points so far, 2 runs (73 atoms): 134 to 173 s each on 8 vCPUs (AMD EPYC).", "r²SCAN+rVV10 points that settle a minimum, and its search for lower states, in the DFT code (73 atoms): 1,485 s on 16 vCPUs (Intel Xeon).", "r²SCAN+rVV10 points that settle a saddle, and its search for lower states, in the DFT code (73 atoms): 570 s on 16 vCPUs (AMD EPYC).", "r²SCAN+rVV10 single point of a clean slab, with the search for lower states, in the DFT code (72 atoms): 606 s on 16 vCPUs (Intel Xeon).", "r²SCAN+rVV10 states of a free atom in the DFT code (1 atoms): 172 s on 8 vCPUs (AMD EPYC).", "r²SCAN+rVV10 single points for the adatom's vibrations in the DFT code, 2 runs (73 atoms): 447 to 1,354 s each on 16 vCPUs (AMD EPYC, Intel Xeon).", "rev-vdW-DF2 relaxation of a clean slab, 2 runs (72 atoms): 44 to 298 s each on 16 vCPUs (AMD EPYC).", "rev-vdW-DF2 single point of a clean slab, with the search for lower states, in the DFT code (72 atoms): 289 s on 16 vCPUs (AMD EPYC).", "rev-vdW-DF2 states of a free atom in the DFT code (1 atoms): 184 s on 8 vCPUs (AMD EPYC).", "rev-vdW-DF2 points that settle a minimum, and its search for lower states, in the DFT code (73 atoms): 585 s on 16 vCPUs (Intel Xeon).", "rev-vdW-DF2 points that settle a saddle, and its search for lower states, in the DFT code (73 atoms): 764 s on 16 vCPUs (AMD EPYC).", "RPBE relaxation of a clean slab, 2 runs (72 atoms): 25 to 300 s each on 16 vCPUs (AMD EPYC).", "RPBE single point of a clean slab, with the search for lower states, in the DFT code (72 atoms): 260 s on 16 vCPUs (AMD EPYC).", "RPBE states of a free atom in the DFT code (1 atoms): 31 s on 8 vCPUs (AMD EPYC).", "RPBE points that settle a minimum, and its search for lower states, in the DFT code (73 atoms): 305 s on 16 vCPUs (AMD EPYC).", "RPBE points that settle a saddle, and its search for lower states, in the DFT code (73 atoms): 640 s on 16 vCPUs (AMD EPYC)."]}